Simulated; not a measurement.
{"formula": "SrFe4Cm3O12", "space_group": "Pm", "property": "relaxed structure and formation energy", "method": {"name": "r²SCAN+U (U = 2.5 eV on Fe)", "program": "dft", "known_error": "On oxides and halides with a U in our tests, it missed measured formation enthalpies by 0.03 eV per atom and volumes by 1% on average."}, "notes": ["DFT took every step of the relaxation. No distortion of lower symmetry was looked for, except any that an order of spins or orbitals brings, so the crystal may be unstable against one.", "The values with spin–orbit coupling rest on a further run, with no atom moved and the spins started along c. All the others leave it out. With Pa to Cm we haven't tested the coupling's effect on the formation energy against measurement, and it can differ much between functionals and between programs.", "The hull is built from a list of measured and predicted phases of these elements, in the same method. Most of those were relaxed by a learned potential and then loosely by DFT, which in a few left the potential's cell as it was.", "The energies of the metals with a U, and of O₂, F₂ and Cl₂, each have a shift that is fitted to measured formation enthalpies.", "The density takes Cm's mass number as 247.", "The states at the Fermi level are averaged over about 0.1 eV.", "A label such as Fe1 counts that element's sites, in the structure's order.", "Our list of phases has no other structure of this formula, so none was compared.", "Nearly all the compounds of Cm from which the hull is built are copies of like elements' compounds, so a missing competing phase is likelier than usual.", "Curium has no stable isotope, so this crystal is radioactive.", "r²SCAN+U can choose the wrong magnetic order, or give one to a crystal that really has none."], "caution": "Some of these results are doubtful; see the notes after them.", "structure": {"cell": {"a": 5.48, "b": 7.682, "c": 5.59, "beta": 90.12}, "sites": [["Sr", "1a", 0.0012, 0, 0.0031], ["Fe", "2c", 0.0065, 0.2494, 0.5437], ["Fe", "2c", 0.5124, 0.249, 0.0375], ["Cm", "1a", 0.5222, 0, 0.487], ["Cm", "1b", 0.0225, 0.5, 0.0949], ["Cm", "1b", 0.4969, 0.5, 0.5896], ["O", "1a", 0.0975, 0, 0.5509], ["O", "1a", 0.4439, 0, 0.065], ["O", "1b", 0.5993, 0.5, 0.0133], ["O", "1b", 0.9219, 0.5, 0.5232], ["O", "2c", 0.2185, 0.3017, 0.8294], ["O", "2c", 0.2931, 0.2995, 0.3273], ["O", "2c", 0.7068, 0.2094, 0.7391], ["O", "2c", 0.7901, 0.2154, 0.2579]], "relaxed_in": "r²SCAN+U (U = 2.5 eV on Fe)", "before_relaxation": {"source": "a guess, made by putting other elements into another crystal's structure, with its cell estimated from like compounds, by learned potentials and a fit to DFT's volumes", "space_group": "Pm", "cell": {"a": 5.448, "b": 7.717, "c": 5.522, "beta": 90.2}, "sites": [["Sr", "1a", 0, 0, 0], ["Fe", "2c", 0.0065, 0.2499, 0.543], ["Fe", "2c", 0.5102, 0.2503, 0.0375], ["Cm", "1a", 0.5231, 0, 0.4845], ["Cm", "1b", 0.0217, 0.5, 0.0975], ["Cm", "1b", 0.4969, 0.5, 0.5908], ["O", "1a", 0.103, 0, 0.5517], ["O", "1a", 0.4411, 0, 0.0706], ["O", "1b", 0.6052, 0.5, 0.0062], ["O", "1b", 0.9167, 0.5, 0.5159], ["O", "2c", 0.2154, 0.3053, 0.8311], ["O", "2c", 0.2965, 0.3034, 0.3285], ["O", "2c", 0.7014, 0.2083, 0.7336], ["O", "2c", 0.7935, 0.2145, 0.254]]}}, "values": {"formation_energy_eV_per_atom": -2.581, "energy_above_hull_meV_per_atom": 16, "band_gap_eV": 0.0, "states_at_fermi_level_per_eV_per_atom": 0.16, "unenhanced_sommerfeld_coefficient_mJ_per_K2_per_mol_of_atoms": 0.38, "density_g_per_cm3": 8.78, "volume_Å3_per_atom": 11.77, "magnetic_order": "ferrimagnetic", "kind_of_order_is_decided_in_this_method": false, "net_moment_μB_per_formula_unit": 6.97, "formation_energy_with_spin_orbit_eV_per_atom": -2.571, "band_gap_with_spin_orbit_eV": 0.0, "states_at_fermi_level_with_spin_orbit_per_eV_per_atom": 0.33, "dimensions_of_bonding": 3, "is_polar": true, "nearest_neighbours_Å": {"Fe–O": 1.96, "Cm–O": 2.36, "Sr–O": 2.45}, "neighbours": {"Sr": "10 O at 2.45 to 3.11 Å [2 more O at 3.34 Å]", "Fe1 and Fe2": "6 O at 1.96 to 2.06 Å [FeO₆ octahedron, angles 86 to 95°]", "Cm1, Cm2 and Cm3": "8 O at 2.36 to 2.77 Å [more O from 3.17 Å]", "O1": "2 Fe at 1.98 Å (151° apart), 1 Cm at 2.36 Å and 2 Sr at 2.58 and 3.11 Å", "O2": "2 Fe at 1.96 Å (156° apart), 1 Cm at 2.40 Å and 1 Sr at 2.45 Å", "O3 and O4": "2 Fe at 1.98 to 1.99 Å (151 to 152° apart) and 2 Cm at 2.36 to 2.46 Å", "O5 and O7": "2 Fe at 2.00 to 2.03 Å (151° apart), 2 Cm at 2.36 to 2.65 Å and 1 Sr at 2.71 to 2.78 Å", "O6": "2 Fe at 2.02 and 2.06 Å (153° apart) and 3 Cm (1 at 2.40, 1 at 2.50 and 1 at 2.77 Å)", "O8": "2 Fe at 1.97 and 2.00 Å (159° apart), 1 Sr at 2.47 Å and 2 Cm at 2.56 and 2.69 Å"}, "shortest_distances_of_other_pairs_Å": {"Fe–Cm": 3.16, "Sr–Fe": 3.2, "Sr–Cm": 3.77, "Cm–Cm": 3.79, "Fe–Fe": 3.83}, "lowest_mixture_of_other_formulas": [{"formula": "FeCmO3", "space_group": "Pnma", "share_of_atoms": 0.75, "formation_energy_eV_per_atom": -2.718, "structure_is_by_analogy": true}, {"formula": "SrFeO3", "space_group": "Pm-3m", "share_of_atoms": 0.25, "formation_energy_eV_per_atom": -2.236, "structure_is_from": "the Materials Project"}], "energy_above_that_mixture_meV_per_atom": 16}, "notes_on_the_results": {"notes": ["Through its 10 O, Sr shares faces with 4 Fe and 1 Cm, edges with 4 Fe and 4 Cm, and corners with 4 Sr and 5 Cm. Through its 6 O, Fe1 shares faces with 1 Sr and 1 Cm, edges with 1 Sr and 4 Cm, and corners with 6 Fe (Fe–O–Fe 151 to 159°) and 1 Cm. Through its 6 O, Fe2 shares faces with 1 Sr and 2 Cm, edges with 1 Sr and 2 Cm, and corners with 6 Fe (Fe–O–Fe 151 to 159°) and 2 Cm. Through its 8 O, Cm1 shares faces with 1 Sr and 2 Fe, edges with 2 Sr, 4 Fe and 2 Cm, and corners with 1 Sr, 2 Fe and 4 Cm. Through its 8 O, Cm2 shares faces with 2 Fe, edges with 2 Sr, 4 Fe and 2 Cm, and corners with 2 Fe and 6 Cm. Through its 8 O, Cm3 shares faces with 2 Fe, edges with 4 Fe and 4 Cm, and corners with 4 Sr, 2 Fe and 2 Cm.", "The formation energy is relative to fcc Sr (ferromagnetic in r²SCAN, unlike the real metal; the moments lower that metal by about 8 meV per Sr atom), Fe's fitted energy, antiferromagnetic distorted double hcp Cm and O₂'s fitted energy.", "The relaxed crystal is itself among the listed phases, one built by analogy with a form of SrPr₃Fe₄O₁₂.", "The magnetic order is undecided, since the lowest states are too close to rank with confidence.", "Occupations of the d shells' natural orbitals, out of 1 for each spin, with U = 2.5 eV on Fe: Fe1, majority 1.00 × 3, 0.98, 0.94 and minority 0.30, 0.27, 0.11, 0.10 × 2; Fe2, majority 1.00 × 3, 0.98, 0.94 and minority 0.30, 0.27, 0.12, 0.11, 0.10.", "The electrons with a U may settle in several states, and this is the lowest that a search found in this cell.", "Its Fermi level lies about 0.4 eV below a gap of about 1.6 eV, with 1 hole between them for every 20 atoms. A functional without exact exchange, or a high symmetry, can spread out a carrier that the real crystal traps.", "The crystal comes out as a metal with its U, which suits insulators: a U favours moments, and an order of charges or orbitals that would open a gap can be missed."]}, "run_times": {"relaxation_and_ground_state": ["r²SCAN+U single point, 5 runs (20 atoms, spin-polarised): from 88 s (24 k-points, light settings) to 5.8 min (36 k-points) on 4 vCPUs (Intel Xeon), summing to 15 min.", "r²SCAN+U single point, 56 runs (spin-polarised): from 59 s (20 atoms, 108 k-points, light settings) to 9.3 min (20 atoms, 400 k-points) on 16 vCPUs (Intel Xeon), summing to 2.5 h.", "r²SCAN+U single point (40 atoms, 200 k-points, spin-polarised): 9.0 min on 32 vCPUs (Intel Xeon).", "r²SCAN+U search for the lowest filling of the orbitals, 2 runs (20 atoms, 12 k-points, spin-polarised, light settings): 61 s to 3.3 min each on 4 vCPUs (Intel Xeon).", "r²SCAN+U relaxation, 7 runs (spin-polarised): from 8.2 min (20 atoms, 180 k-points, 7 steps) to 28 min (40 atoms, 90 k-points, 8 steps) on 16 vCPUs (Intel Xeon), summing to 2.1 h.", "r²SCAN+U single point with band energies (20 atoms, 400 k-points, bands at 280 k-points, spin-polarised): 13 min on 16 vCPUs (Intel Xeon).", "r²SCAN+U single point with density of states (20 atoms, 72 k-points, 576-point k-mesh for the density of states, spin-polarised): 3.3 min on 16 vCPUs (Intel Xeon).", "r²SCAN+U+SOC single point with density of states (20 atoms, 72 k-points, 576-point k-mesh for the density of states): 14 min on 32 vCPUs (Intel Xeon).", "Together these used 91 vCPU-hours."]}}